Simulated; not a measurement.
{"formula": "C9H12N2O5", "space_group": "P2_1", "property": "relaxed structure and formation energy", "method": {"name": "r²SCAN+rVV10", "program": "dft", "known_error": "On molecular and organic crystals with hydrogen in our tests, none with a Hubbard U, it put 14 formation energies 0.1 eV per atom below their measured enthalpies, and made volumes 5% too small, on average. Its competing phases and elements may have used any of our builds. Put on one zero, their energies agreed within 0.13 meV per atom in nine of ten, but about one magnetic run in fifty ended in another state."}, "notes": ["The hull is built from a list of measured and predicted phases of these elements, in the same method. Most of those were relaxed by a learned potential and then loosely by DFT, which in a few left the potential's cell as it was.", "The formation energy leaves out zero-point energy, which matters with so much hydrogen, and in our tests those of compounds rich in N–H bonds lay 0.06 to 0.19 eV per atom below their measured enthalpies.", "The cohesive energy is relative to free atoms, and not to free molecules.", "An organic compound can lie far above the hull and still keep, since its bonds change only over high barriers.", "The groups are judged by their atoms' distances, and leave out bonds to metals.", "A label such as C1 counts that element's sites, in the structure's order.", "The formation energy is relative to graphite, H₂ molecules, O₂ molecules and N₂ molecules.", "Our list of phases has no other structure of this formula, so none was compared.", "In a crystal of molecules, the gap in r²SCAN+rVV10 was typically 35 to 45% narrower than by G₀W₀ in our tests."], "structure": {"cell": {"a": 6.117, "b": 5.234, "c": 15.422, "beta": 101.76}, "sites": [["C", "2a", 0.0165, 0, 0.1189], ["C", "2a", 0.0913, 0.6388, 0.6403], ["C", "2a", 0.1576, 0.3023, 0.7611], ["C", "2a", 0.1674, 0.8372, 0.5944], ["C", "2a", 0.185, 0.357, 0.8609], ["C", "2a", 0.2344, 0.5184, 0.7105], ["C", "2a", 0.389, 0.913, 0.6198], ["C", "2a", 0.4573, 0.5968, 0.7331], ["C", "2a", 0.4638, 0.2941, 0.3116], ["H", "2a", 0.0154, 0.7512, 0.2675], ["H", "2a", 0.0807, 0.0766, 0.3794], ["H", "2a", 0.0564, 0.9324, 0.5405], ["H", "2a", 0.2038, 0.1387, 0.9753], ["H", "2a", 0.1086, 0.9732, 0.883], ["H", "2a", 0.2594, 0.1337, 0.7548], ["H", "2a", 0.2628, 0.6126, 0.0664], ["H", "2a", 0.333, 0.475, 0.8839], ["H", "2a", 0.2735, 0.3468, 0.1085], ["H", "2a", 0.2916, 0.3546, 0.294], ["H", "2a", 0.3822, 0.044, 0.9124], ["H", "2a", 0.4288, 0.0017, 0.2135], ["O", "2a", 0.0538, 0.2161, 0.1547], ["O", "2a", 0.1329, 0.8974, 0.0704], ["O", "2a", 0.3399, 0.2356, 0.5158], ["O", "2a", 0.3341, 0.6945, 0.3992], ["O", "2a", 0.3486, 0.4527, 0.0706], ["N", "2a", 0.2208, 0.1142, 0.911], ["N", "2a", 0.4708, 0.1283, 0.5755]], "relaxed_in": "r²SCAN+rVV10", "before_relaxation": {"source": "a measured one from the Crystallography Open Database", "space_group": "P2_1", "cell": {"a": 6.235, "b": 5.299, "c": 15.727, "beta": 101.4}, "sites": [["C", "2a", 0.0204, 0, 0.1186], ["C", "2a", 0.093, 0.6287, 0.6441], ["C", "2a", 0.1506, 0.3033, 0.7635], ["C", "2a", 0.169, 0.8212, 0.5984], ["C", "2a", 0.1756, 0.3564, 0.8613], ["C", "2a", 0.231, 0.5147, 0.7133], ["C", "2a", 0.3833, 0.8964, 0.6227], ["C", "2a", 0.4472, 0.5921, 0.7352], ["C", "2a", 0.4754, 0.2845, 0.3097], ["H", "2a", 0.0026, 0.7724, 0.2608], ["H", "2a", 0.0516, 0.0755, 0.3718], ["H", "2a", 0.0766, 0.8983, 0.552], ["H", "2a", 0.0991, 0.097, 0.9394], ["H", "2a", 0.2056, 0.9887, 0.8736], ["H", "2a", 0.2309, 0.1508, 0.756], ["H", "2a", 0.285, 0.6055, 0.073], ["H", "2a", 0.3065, 0.4604, 0.8798], ["H", "2a", 0.319, 0.3775, 0.107], ["H", "2a", 0.3306, 0.3373, 0.2945], ["H", "2a", 0.3345, 0.1201, 0.9475], ["H", "2a", 0.4587, 0.0134, 0.2193], ["O", "2a", 0.0544, 0.2139, 0.1519], ["O", "2a", 0.1341, 0.8974, 0.0715], ["O", "2a", 0.3398, 0.2061, 0.5174], ["O", "2a", 0.3453, 0.6721, 0.399], ["O", "2a", 0.3607, 0.4587, 0.0714], ["N", "2a", 0.2068, 0.1167, 0.9103], ["N", "2a", 0.4628, 0.106, 0.5771]]}}, "values": {"formation_energy_eV_per_atom": -0.369, "energy_above_hull_meV_per_atom": 265, "cohesive_energy_eV_per_atom": 4.7, "band_gap_eV": 3.04, "gap_is_direct": false, "least_direct_gap_eV": 3.2, "density_g_per_cm3": 1.57, "volume_Å3_per_atom": 8.63, "magnetic_order": "none", "covalent_groups_of_non_metals_per_formula_unit": {"C9H10N2O4": 1, "H2O": 1}, "dimensions_of_bonding": 0, "is_polar": true, "nearest_neighbours_Å": {"H–O": 0.98, "H–N": 1.03, "C–H": 1.08, "O–N": 1.23, "C–O": 1.25, "C–C": 1.38}, "neighbours": {"C1": "2 O at 1.25 and 1.26 Å (125° apart) and 1 C at 1.53 Å", "C2, C4, C8 and C9": "1 H at 1.08 to 1.09 Å and 2 C at 1.38 to 1.40 Å (C–C–C 118 to 121°)", "C3": "2 H at 1.09 and 1.10 Å (107° apart) and 2 C at 1.50 and 1.54 Å (C–C–C 113°)", "C5": "1 H at 1.09 Å, 1 N at 1.48 Å and 2 C at 1.53 and 1.54 Å", "C6": "3 C (2 at 1.40 and 1 at 1.50 Å)", "C7": "2 C at 1.39 Å and 1 N at 1.46 Å", "H1, H2, H3, H6, H8, H10 and H12": "1 C at 1.08 to 1.10 Å", "H4": "1 N at 1.03 Å, facing 1 O at 2.05 Å (N–H···O 134°)", "H5 and H11": "1 N at 1.04 to 1.05 Å, facing 1 O at 1.68 to 1.70 Å (N–H···O 171 to 173°)", "H7": "1 O at 0.98 Å, facing 1 O at 1.70 Å (O–H···O 174°)", "H9": "1 O at 0.98 Å, facing 1 O at 1.78 Å (O–H···O 159°)", "O1 and O2": "1 C at 1.25 to 1.26 Å", "O3 and O4": "1 N at 1.23 Å", "O5": "2 H at 0.98 Å (102° apart)", "N1": "3 H (1 at 1.03, 1 at 1.04 and 1 at 1.05 Å) and 1 C at 1.48 Å", "N2": "2 O at 1.23 Å (124° apart) and 1 C at 1.46 Å"}, "lowest_mixture_of_other_formulas": [{"formula": "(NH4)2CO3·H2O", "space_group": "Pnma", "share_of_atoms": 0.607, "formation_energy_eV_per_atom": -0.855, "structure_is_from": "OQMD"}, {"formula": "C", "share_of_atoms": 0.286}, {"formula": "H2O", "space_group": "R-3", "share_of_atoms": 0.107, "formation_energy_eV_per_atom": -1.067, "structure_is_from": "the Materials Project"}], "energy_above_that_mixture_meV_per_atom": 265}, "measured": ["Measured at an unlisted temperature: a = 6.235 Å, b = 5.299 Å, c = 15.727 Å and β = 101.40° (Dai and Fu, Acta Crystallographica E, 2008; COD 2219148). The relaxed volume is 5.1% smaller. In the measured cell, the relaxed fractional coordinates put every atom but H within 0.12 Å of its measured place, and every H within 0.81 Å. A measured place of H is often rough, above all where it was found with X-rays, which hardly see H and put it too near the atom that it is bonded to."], "notes_on_the_results": {"notes": ["DFT reaches this structure both by itself and after a learned potential has taken the relaxation's first steps. No distortion of lower symmetry was looked for, except any that an order of spins or orbitals brings, so the crystal may be unstable against one.", "Its volume ends 5% smaller than in the measured structure from which it began. The calculation leaves out thermal and zero-point expansion.", "The strongest bonds, judged by their lengths, form separate C₉H₁₀O₄N₂ and H₂O groups, and the shortest contact between those is H–O at 1.68 Å. Between atoms other than H it is O–O at 2.68 Å.", "No moments survive from a start with parallel spins.", "The band gap is indirect, from the zone-boundary point k = (0.5, 0, −0.5) to the zone-boundary point k = (0.5, 0.5, −0.5). The least direct gap lies at a point near k = (0.5, 0.43, −0.5). Here k is in the reciprocal axes of the conventional cell."]}, "run_times": {"relaxation_and_ground_state": ["The learned potential PET-MAD, first guess at the structure, which DFT may not use (56 atoms): 35 s on 4 vCPUs (AMD EPYC).", "r²SCAN+rVV10 single point, 2 runs (56 atoms, 24 k-points, spin-polarised): 15 to 16 s each on 16 vCPUs (AMD EPYC).", "r²SCAN+rVV10 relaxation, 4 runs (56 atoms): from 15 s (18 k-points, 6 steps) to 35 s (24 k-points, 13 steps) on 16 vCPUs, summing to 1.8 min.", "r²SCAN+rVV10 single point with band energies, 3 runs (56 atoms, 24 k-points): from 15 s (bands at 26 k-points) to 45 s (bands at 54 k-points) on 16 vCPUs, summing to 83 s.", "Together these used 61 vCPU-minutes."]}}